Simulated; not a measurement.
{"formula": "BaTe2", "space_group": "I4/mcm", "property": "point defect", "of": {"defect": "Te vacancy"}, "method": {"name": "r²SCAN+rVV10 supercell at one k-point, searched from several starting structures in PBEsol, corrected for its size, and set against HSE06's band edges", "program": "VASP 6.6.1, with our DFT code for the band edges and the permittivity, and pydefect 0.10.1 for the correction", "known_error": "Seven anion vacancies' levels were 0.6 eV from measured ones on average; formation energies were 0.5 eV off for Schottky and Frenkel pairs, nearly all in halides, and a like calculation of neutral oxygen vacancies was 0.8 eV off."}, "notes": ["Charges from +2 to −2 were calculated, in a supercell of 48 atoms whose images lie 13.5 Å apart. There, at one mean-value k-point, away from Γ, VASP relaxed seven defect structures with PBEsol, and then, with r²SCAN+rVV10, the best at each charge that the defect held. A relaxation stops, often at its first step in the second functional, once it is predicted to gain under 4 meV more in the first or 8 meV in the second, and that gain is counted. One that runs out of steps may have up to 50 meV left. The size correction (after Kumagai and Oba) uses a static permittivity of 9.6 to 11.8 by axis.", "The remaining notes are on the crystal's structure and ground state.", "Without spin–orbit coupling, a narrow gap in r²SCAN+rVV10 of a compound of Sb, Te, Hg or Tl can be too wide as well as too narrow."], "caution": "Some of these results are doubtful; see the notes after them.", "values": {"host_band_gap_eV": 1.12, "stable_charges": [0, -1], "transition_levels": [{"charges": "0/-1", "above_valence_band_eV": 1.08, "below_conduction_band_eV": 0.04}], "formation_energy_with_fermi_level_at_valence_band_top_eV": {"0": 0.91, "-1": 1.99}, "formation_energy_with_fermi_level_in_mid_gap_eV": 0.91, "growth_for_these_energies": {"favours_the_defect": "most", "chemical_potentials_from_elements_at_0_K_eV": {"Te": -0.07}, "in_equilibrium_with": ["solid BaTe from the Materials Project"]}, "opposite_growth": {"chemical_potentials_from_elements_at_0_K_eV": {"Te": -0.04}, "in_equilibrium_with": ["solid BaTe₃ from the Materials Project"], "adds_to_formation_energy_eV": 0.03}, "unpaired_electrons": {"0": 0, "-1": 1}}, "structure": {"cell": {"a": 7.204, "c": 8.925}, "sites": [["Ba", "4a", 0, 0, 0.25], ["Te", "8h", 0.1368, 0.6368, 0]], "relaxed_in": "r²SCAN+rVV10", "starting_structure": "a calculated one from the Materials Project"}, "ground_state": {"method": "r²SCAN+rVV10", "program": "our DFT code", "energy_above_hull_meV_per_atom": 0, "magnetic_order": "none"}, "notes_on_the_results": {"notes": ["Aligned by the mean electrostatic potential, HSE06's valence-band top lies 0.22 eV below r²SCAN+rVV10's, and its conduction-band bottom 0.23 eV above r²SCAN+rVV10's, whose gap is 0.67 eV with the supercell's settings. These values leave out spin–orbit coupling, which narrows the ground state's gap by 0.05 eV. Unless it is said below, a deep level stays put while those edges move, so its depth changes by that edge's shift.", "At a charge of 0, one Te atom nearby moves 1.1 Å, to lie between two empty sites, and then has 2 Te at 3.44 Å and 4 Ba at 3.94 to 3.96 Å. At a charge of −1, with one unpaired electron and 79% of the atoms' spin on four Te, one Te atom nearby moves 1.3 Å, to lie between two empty sites, and then has 2 Te at 3.27 Å.", "The level (0/−1) lies inside r²SCAN's own conduction band, and would leave the gap if it moved with that edge to HSE06's. The level (0/−1) lies so near the conduction-band bottom that the charge −1 may not be stable. Only the nearest neighbours are listed, so longer bonds may be left out.", "The remaining notes are on the crystal's structure and ground state.", "Learned potentials relaxed some other structures of this formula and put them higher, and DFT didn't calculate them, so one may still be lower."]}, "run_times": {"this_property": ["Our DFT code, r²SCAN single point, 2 runs (6 atoms): 7 s (75 k-points) and 7 s (192 k-points) on 4 vCPUs (AMD EPYC).", "Our DFT code, r²SCAN single point with band energies, 3 runs (6 atoms, 5×5×5 k-mesh): from 7 s (bands at 11 k-points) to 12 s (bands at 59 k-points) on 4 vCPUs (AMD EPYC), summing to 27 s.", "Our DFT code, HSE06 single point with band energies (6 atoms, 75 k-points, bands at 5 k-points): 80 s on 16 vCPUs (AMD EPYC).", "Our DFT code, r²SCAN DFPT Γ-point phonons, permittivity and Born charges with their ground state (6 atoms, 75 k-points, 7×7×7 k-mesh for the density and further k-points of its own for the field's response): 44 s on 16 vCPUs (AMD EPYC).", "pydefect, finite-size charge corrections, 7 runs: 2 s each on 4 vCPUs, summing to 14 s.", "Its runs, timed or not, include those on the perfect crystal, and any on an element, but not those behind its hull of competing phases."]}}